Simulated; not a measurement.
{"formula": "Ca4Pd3Bi8", "space_group": "P-4m2", "property": "optical response and colour of a metal", "method": {"name": "r²SCAN+rVV10", "program": "dft", "known_error": "In our tests on 21 metals, its reflectance near 633 nm missed the measured one by 4 percentage points in the median, but by 19 to 28 in copper, TiN and AuAl₂, and in an earlier test by 38 in VN."}, "notes": ["The spectrum is that of independent particles, without local fields or spin–orbit coupling. The free electrons' damping isn't calculated, but taken as 0.1 eV. The transitions between bands are smeared by 0.1 eV, and their lifetimes, which would smooth peaks and dips, are left out.", "A reflectance is a flat surface's at normal incidence, and the colour is that of its mirror reflection in daylight. They and ε are means over polarisations. The film is free-standing and has that mean ε, and the sunlight is AM1.5G. The sphere is far smaller than the wavelength, and a value for a range is a mean over photon energy. The dip is the lowest clear local minimum from 390 to 750 nm, and its place is only rough.", "The lowest plasmon is taken as the first energy at which ε₁ rises through zero with an ε₂ under 2, or under 5 if that zero is sharp. The strongest peak of energy loss can lie far higher. Over 8 eV ε₁ often grazes zero, so the plasmon can be many eV wide, and another zero could have counted. Its energy hasn't been tested against measurement."], "values": {"unscreened_plasma_energy_of_free_electrons_eV": 4.34, "least_unscreened_plasma_energy_over_polarisations_eV": 1.88, "polarisation_of_plasmon_and_onset": "across c", "lowest_plasmon_eV": 13.26, "interband_onset_eV": null, "reflectance_percent": {"450 nm": 47, "550 nm": 69, "633 nm": 74, "650 nm": 75}, "permittivity_at_633_nm": {"ε1": -12, "ε2": 8.1}, "dip_in_reflectance": {"wavelength_nm": 400, "reflectance_percent": 33}, "interband_ε2": {"0.5 eV": 126, "0.75 eV": 70, "1 eV": 38, "1.25 eV": 25, "1.5 eV": 16, "2 eV": 7.7, "3 eV": 5.2, "5 eV": 5.9}, "plasmonic_quality_−ε1/ε2_at_633_nm": 1.5, "colour_CIELAB": {"L*": 86, "a*": -4, "b*": 19, "C*": 20}, "sunlight_absorbed_by_an_opaque_piece_percent": 28, "daylight_through_a_10_nm_film_percent": 44, "width_of_hyperbolic_range_eV": 0.0, "absorption_of_a_small_sphere_in_water_um2_per_um3": {"400 to 700 nm": 33, "700 to 1350 nm": 3.6}, "mean_interband_ε2_from_800_to_2500_nm": 49}, "structure": {"cell": {"a": 4.623, "c": 19.024}, "sites": [["Ca", "2g", 0, 0.5, 0.1176], ["Ca", "2g", 0, 0.5, 0.6119], ["Pd", "1a", 0, 0, 0], ["Pd", "1b", 0.5, 0.5, 0], ["Pd", "1c", 0.5, 0.5, 0.5], ["Bi", "2e", 0, 0, 0.2546], ["Bi", "2f", 0.5, 0.5, 0.251], ["Bi", "2g", 0, 0.5, 0.4258], ["Bi", "2g", 0, 0.5, 0.9185]], "relaxed_in": "r²SCAN+rVV10", "starting_structure": "a calculated one from the Alexandria database"}, "ground_state": {"method": "r²SCAN+rVV10", "program": "dft", "energy_above_hull_meV_per_atom": 58, "magnetic_order": "none"}, "notes_on_the_results": {"notes": ["The free electrons' plasma energy is 4.34 eV (5.1 across c and 1.9 along c). The plasmon is given for light polarised across c, where the crystal conducts best. That polarisation's ε₁ first rises through zero at 3.54 eV, but with an ε₂ of 7.0 that is too damped to count as a plasmon. The lowest zero that is sharp, or has little loss, is the plasmon at 13.26 eV.", "Up to 8 eV, the mean ε₂ of the transitions between bands has a local peak of 8.3 at 3.7 eV. For light polarised across c, the ε₂ of the transitions between bands is already over 1 at 0.3 eV, the lowest energy that is looked at, so no onset is given. A clear window, in which it stays under 1 just above the plasmon, is looked for only where the plasmon lies under 5 eV.", "At 633 nm, by axis, ε is −16 + 6.6i across c and −4.9 + 11i along c. Depending on the polarisation, it reflects 83% across c and 55% along c, a contrast of 28 points.", "Between 0.5 and 5 eV, a small sphere of it in water absorbs with its most prominent peak at 2.73 eV, where its cross-section for each volume is 62 μm² per μm³ and ε is −3.5 + 4.4i for the polarisation that absorbs most. By 5 eV that cross-section has risen further, to 79. The sphere's plasmon needs ε₁ near −3.5 and a small ε₂.", "From 2.95 eV to 3.53 eV, ε₁ is negative for one polarisation and positive for another, and that is the widest of several such stretches. But to count as hyperbolic it has to be larger in size than ε₂ in both, and no such range is 0.05 eV wide. Within that stretch it comes nearest at 3.01 eV, where ε is −0.76 + 5.7i across c and 0.60 + 4.5i along c."]}, "run_times": {"this_property": ["r²SCAN+rVV10 single point with independent-particle optics (15 atoms, 196 k-points, 98-point k-mesh for the optics, 257 bands, k·p interpolation between the k-points): 90 s on 16 vCPUs (Intel Xeon)."]}}